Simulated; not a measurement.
{"formula": "Hf2NbTe", "space_group": "P4/mmm", "property": "optical response and colour of a metal", "method": {"name": "r²SCAN", "program": "dft", "known_error": "In our tests on 21 metals, its reflectance near 633 nm missed the measured one by 4 percentage points in the median, but by 19 to 28 in copper, TiN and AuAl₂, and in an earlier test by 38 in VN."}, "notes": ["The spectrum is that of independent particles, without local fields or spin–orbit coupling. The free electrons' damping isn't calculated, but taken as 0.1 eV. The transitions between bands are smeared by 0.1 eV, and their lifetimes, which would smooth peaks and dips, are left out.", "A reflectance is a flat surface's at normal incidence, and the colour is that of its mirror reflection in daylight. They and ε are means over polarisations. The film is free-standing and has that mean ε, and the sunlight is AM1.5G. The sphere is far smaller than the wavelength, and a value for a range is a mean over photon energy. The dip is the lowest clear local minimum from 390 to 750 nm, and its place is only rough.", "The lowest plasmon is taken as the first energy at which ε₁ rises through zero with an ε₂ under 2, or under 5 if that zero is sharp. The strongest peak of energy loss can lie far higher. Over 8 eV ε₁ often grazes zero, so the plasmon can be many eV wide, and another zero could have counted. Its energy hasn't been tested against measurement."], "structure": {"cell": {"a": 3.658, "c": 6.223}, "sites": [["Hf", "2g", 0, 0, 0.2402], ["Nb", "1c", 0.5, 0.5, 0], ["Te", "1d", 0.5, 0.5, 0.5]], "relaxed_in": "r²SCAN", "starting_structure": "a calculated one from the Alexandria database"}, "values": {"unscreened_plasma_energy_of_free_electrons_eV": 4.19, "least_unscreened_plasma_energy_over_polarisations_eV": 3.29, "polarisation_of_plasmon_and_onset": "along c", "lowest_plasmon_eV": 13.68, "interband_onset_eV": null, "reflectance_percent": {"450 nm": 42, "550 nm": 51, "633 nm": 58, "650 nm": 58}, "permittivity_at_633_nm": {"ε1": -2.4, "ε2": 23}, "dip_in_reflectance": {"wavelength_nm": 450, "reflectance_percent": 42}, "interband_ε2": {"0.5 eV": 35, "0.75 eV": 34, "1 eV": 37, "1.25 eV": 37, "1.5 eV": 29, "2 eV": 21, "3 eV": 15, "5 eV": 12}, "plasmonic_quality_−ε1/ε2_at_633_nm": 0.11, "colour_CIELAB": {"L*": 77, "a*": 4, "b*": 9, "C*": 10}, "sunlight_absorbed_by_an_opaque_piece_percent": 44, "daylight_through_a_10_nm_film_percent": 27, "width_of_hyperbolic_range_eV": 0.0, "absorption_of_a_small_sphere_in_water_um2_per_um3": {"400 to 700 nm": 14, "700 to 1350 nm": 4.1}, "mean_interband_ε2_from_800_to_2500_nm": 34}, "ground_state": {"method": "r²SCAN", "program": "dft", "energy_above_hull_meV_per_atom": 94, "magnetic_order": "none"}, "notes_on_the_results": {"notes": ["The free electrons' plasma energy is 4.19 eV (3.3 across c and 5.6 along c). The plasmon is given for light polarised along c, where the crystal conducts best. That polarisation's ε₁ first rises through zero at 2.37 eV, but with an ε₂ of 15 that is too damped to count as a plasmon. The lowest zero that is sharp, or has little loss, is the plasmon at 13.68 eV.", "Up to 8 eV, the mean ε₂ of the transitions between bands has a local peak of 19 at 3.8 eV. For light polarised along c, the ε₂ of the transitions between bands is already over 1 at 0.3 eV, the lowest energy that is looked at, so no onset is given. A clear window, in which it stays under 1 just above the plasmon, is looked for only where the plasmon lies under 5 eV.", "At 633 nm, depending on the polarisation, it reflects 57% across c and 60% along c, a contrast of 3 points.", "The absorption of a small sphere of it in water has no strong, clear peak between 0.5 and 5 eV, but rises to 45 μm² per μm³ by 5 eV. The sphere's plasmon needs ε₁ near −3.5 and a small ε₂.", "From 0.55 eV to 1.93 eV, ε₁ is negative for one polarisation and positive for another, and that is the widest of several such stretches. But to count as hyperbolic it has to be larger in size than ε₂ in both, and no such range is 0.05 eV wide. Within that stretch it comes nearest at 0.74 eV, where ε is 13 + 34i across c and −17 + 46i along c."]}, "run_times": {"this_property": ["r²SCAN single point with independent-particle optics (4 atoms, 720 k-points, 180-point k-mesh for the optics, 81 bands, k·p interpolation between the k-points): 24 s on 4 vCPUs (AMD EPYC)."]}}